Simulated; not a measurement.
{"formula": "Ge7Si9", "space_group": "P1", "property": "Seebeck coefficient against doping and temperature", "of": {"carriers": "electrons"}, "method": {"name": "Boltzmann equation at a constant relaxation time, on HSE06's bands with spin–orbit coupling, as our own script fitted them to its levels and r²SCAN's", "program": "The DFT code and BoltzTraP2 26.3.1", "known_error": "In our tests on 16 doped crystals with gaps under 1 eV in r²SCAN, it missed 66 measured coefficients by 20 μV/K in the median, and nine in ten by under 70."}, "notes": ["BoltzTraP2 interpolated the bands from 575 k-points that symmetry leaves distinct, and misses further points near the edges by about 6 meV.", "Each mass is that of one parabolic band with as many electrons and the same conductivity or Seebeck coefficient. Those are of the electrons alone, and count the undoped crystal's own among them.", "The values without an axis are for grains of all orientations side by side. In so low a symmetry the axes are the conductivity's principal ones, which are found anew at each doping and temperature.", "While one sign of carrier conducts, the coefficient depends on how the relaxation time changes with energy, and not on its length. The second set of values has scattering in proportion to the density of states, which in doped crystals missed measurements by more, nearly always falling short, and sometimes had the wrong sign.", "The highest power factor is sought among the dopings of 10¹⁷ to 10²¹ per cm³ that give the coefficient the carriers' own sign, and leave the Fermi level within 0.5 eV of the gap.", "Doping only moves the Fermi level in the static crystal's bands, which is crude at 10²¹ per cm³. Phonon drag and polarons are left out, and whether the crystal can be so doped or so heated isn't calculated."], "caution": "Some of these results are doubtful; see the notes after them.", "values": {"net_doping_per_cm3": [1e+18, 1e+19, 1e+20, 1e+21], "seebeck_coefficient_microvolt_per_K": {"300 K": [-511, -315, -134, -38], "600 K": [-597, -399, -208, -73], "900 K": [-596, -453, -260, -104]}, "seebeck_coefficient_with_scattering_by_density_of_states_microvolt_per_K": {"300 K": [-447, -257, -106, -10], "600 K": [-549, -352, -166, -29], "900 K": [-510, -400, -208, -52]}, "seebeck_coefficient_by_axis_microvolt_per_K": {"best conducting": {"300 K": [-504, -308, -129, -39], "600 K": [-594, -396, -207, -77], "900 K": [-599, -454, -262, -112]}, "second": {"300 K": [-508, -312, -134, -37], "600 K": [-593, -395, -203, -71], "900 K": [-589, -446, -254, -105]}, "third": {"300 K": [-525, -328, -141, -38], "600 K": [-606, -408, -215, -69], "900 K": [-600, -460, -266, -93]}}, "conductivity_over_relaxation_time_1e18_per_ohm_m_s": {"300 K": [0.087, 0.86, 8.0, 63], "600 K": [0.077, 0.77, 7.4, 61], "900 K": [0.076, 0.71, 6.9, 59]}, "conductivity_over_relaxation_time_by_axis_1e18_per_ohm_m_s": {"best conducting": {"300 K": [0.097, 0.96, 8.6, 66], "600 K": [0.082, 0.82, 7.8, 65], "900 K": [0.08, 0.75, 7.3, 64]}, "second": {"300 K": [0.094, 0.92, 8.5, 63], "600 K": [0.082, 0.81, 7.7, 61], "900 K": [0.078, 0.73, 7.1, 59]}, "third": {"300 K": [0.071, 0.71, 7.0, 60], "600 K": [0.068, 0.68, 6.7, 58], "900 K": [0.07, 0.65, 6.4, 55]}}, "undoped_seebeck_coefficient_microvolt_per_K": {"600 K": 4, "900 K": 22}, "undoped_seebeck_coefficient_with_scattering_by_density_of_states_microvolt_per_K": {"600 K": 346, "900 K": 205}, "undoped_seebeck_coefficient_by_axis_microvolt_per_K": {"best conducting": {"600 K": -8, "900 K": 16}, "second": {"600 K": -14, "900 K": 21}, "third": {"600 K": 38, "900 K": 31}}, "undoped_conductivity_over_relaxation_time_1e18_per_ohm_m_s": {"600 K": 0.00056, "900 K": 0.027}, "undoped_conductivity_over_relaxation_time_by_axis_1e18_per_ohm_m_s": {"best conducting": {"600 K": 0.00058, "900 K": 0.029}, "second": {"600 K": 0.00058, "900 K": 0.028}, "third": {"600 K": 0.00051, "900 K": 0.026}}, "undoped_carriers_of_each_sign_per_cm3": {"600 K": 3500000000000000.0, "900 K": 1.8e+17}, "fermi_level_above_the_conduction_band_bottom_eV": {"300 K": [-0.08, -0.02, 0.06, 0.29], "600 K": [-0.23, -0.11, 0.03, 0.28], "900 K": [-0.4, -0.22, -0.03, 0.26]}, "conductivity_mass_in_electron_masses": {"300 K": [0.32, 0.33, 0.35, 0.45], "600 K": [0.36, 0.37, 0.38, 0.46], "900 K": [0.4, 0.4, 0.41, 0.48]}, "seebeck_mass_in_electron_masses": {"300 K": [1.1, 1.1, 1.1, 1.3], "600 K": [1.1, 1.1, 1.1, 1.3], "900 K": [1.1, 1.1, 1.1, 1.3]}, "highest_power_factor_over_relaxation_time_1e10_W_per_m_K2_s": {"300 K": 15, "600 K": 35, "900 K": 65}, "doping_at_that_power_factor_per_cm3": {"300 K": 7e+19, "600 K": 2e+20, "900 K": 6e+20}, "seebeck_coefficient_at_that_power_factor_microvolt_per_K": {"300 K": -156, "600 K": -144, "900 K": -129}, "gap_of_these_bands_eV": 1.0}, "structure": {"cell": {"a": 7.83, "b": 9.585, "c": 9.587, "alpha": 109.47, "beta": 90, "gamma": 90.01}, "sites": [["Ge", "1a", 0, 0, 0], ["Ge", "1a", 0, 0.4953, 0.4963], ["Ge", "1a", 0.2442, 0.8694, 0.6216], ["Ge", "1a", 0.2469, 0.622, 0.8729], ["Ge", "1a", 0.2491, 0.123, 0.6189], ["Ge", "1a", 0.4948, 0.2485, 0.9973], ["Ge", "1a", 0.4947, 0.739, 0.4906], ["Ge", "1a", 0.7432, 0.1229, 0.6226], ["Ge", "1a", 0.7436, 0.37, 0.3686], ["Ge", "1a", 0.7436, 0.8731, 0.8743], ["Ge", "1a", 0.7452, 0.1146, 0.3655], ["Ge", "1a", 0.7452, 0.618, 0.8718], ["Ge", "1a", 0.7479, 0.8673, 0.6185], ["Ge", "1a", 0.9973, 0.2507, 0.7508], ["Si", "1a", 0.0002, 0.9923, 0.2475], ["Si", "1a", 0.2445, 0.3745, 0.1251], ["Si", "1a", 0.2456, 0.6203, 0.1237], ["Si", "1a", 0.2468, 0.1185, 0.3669], ["Si", "1a", 0.2484, 0.3664, 0.3689], ["Si", "1a", 0.2484, 0.8731, 0.8729], ["Si", "1a", 0.4918, 0.991, 0.2424], ["Si", "1a", 0.4925, 0.4902, 0.4957], ["Si", "1a", 0.4924, 0.9968, 0.9976], ["Si", "1a", 0.495, 0.2493, 0.7468], ["Si", "1a", 0.4951, 0.4937, 0.7437], ["Si", "1a", 0.495, 0.7433, 0.2414], ["Si", "1a", 0.7465, 0.6215, 0.1236], ["Si", "1a", 0.7477, 0.3743, 0.1206], ["Si", "1a", 0.9972, 0.2521, 0.0023], ["Si", "1a", 0.997, 0.4986, 0.7472], ["Si", "1a", 0.9974, 0.7444, 0.4921], ["Si", "1a", 0.9972, 0.7447, 0.2454]], "relaxed_in": "r²SCAN", "starting_structure": "a calculated one from the Open Quantum Materials Database"}, "ground_state": {"method": "r²SCAN", "program": "dft", "energy_above_hull_meV_per_atom": 9, "magnetic_order": "none"}, "notes_on_the_results": {"notes": ["The bands are r²SCAN's, corrected by a fit to HSE06's own levels at 60 k-points. Near the edges the fit misses a point that is left out of it by about 16 meV, on average.", "The bands have a gap of 1.00 eV, against a gap of 0.68 eV in r²SCAN with spin–orbit coupling.", "Within 0.3 eV of their bottom, the conduction bands have minima at a point near k = (0, 0.17, 0.17) (2 valleys), at a point near k = (0.17, −0.17, 0.17) (2 valleys, 0.01 eV higher), at a point near k = (0.17, 0.17, −0.17) (2 valleys, 0.01 eV higher), at Γ (one valley, 0.08 eV higher) and further off at other points. Here k is in the reciprocal axes of the conventional cell. Valleys with a barrier of under 15 meV between them count as one.", "The undoped crystal's own electrons and holes change the coefficient by 10 μV/K or more up to 10¹⁸ per cm³ at 900 K, and the second set's often at heavier doping and lower temperature too. Those values hang on the gap, and on giving electrons and holes the same relaxation time.", "The undoped values hang on the gap, and the coefficient above all on the assumption that electrons and holes have the same relaxation time. At 600 K they hold only for a perfect crystal, since a real one's defects can outnumber so few carriers. At 300 K the gap is too wide for the sums to give them.", "The remaining notes are on the crystal's structure and ground state.", "At its size, the gap in r²SCAN is typically 20 to 40% too narrow, by our tests, and can be under half the real one."]}, "run_times": {"this_property": ["r²SCAN+SOC single point with band energies, 15 runs (32 atoms, 36 k-points): from 88 s (bands at 9 k-points) to 6.3 min (bands at 55 k-points) on 16 vCPUs (Intel Xeon), summing to 59 min.", "Gaussian-process model of a hybrid's correction to the bands, 5 runs: 4 to 8 s each on 4 vCPUs (AMD EPYC), summing to 27 s.", "HSE06+SOC single point with band energies, 9 runs (32 atoms, 8 k-points, bands at 6 k-points, light settings): 7.8 to 12 min each on 32 vCPUs (Intel Xeon), summing to 91 min.", "BoltzTraP2, band interpolation and Boltzmann transport (32 atoms, 32 bands, 575 irreducible k-points): 30 s on 4 vCPUs (AMD EPYC).", "BoltzTraP2, band interpolation and search for valleys (32 atoms, 32 bands, 575 irreducible k-points): 19 s on 4 vCPUs (AMD EPYC).", "Together these used 64 vCPU-hours."]}}